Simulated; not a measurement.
{"formula": "Sr2Cu3ZnGe4", "space_group": "P-4m2", "property": "Bader charges", "method": {"name": "r²SCAN, with Bader's analysis of the density", "program": "our DFT code", "known_error": "In our tests on over 100 crystals, our DFT code's and VASP's mean charges of an element differed by 0.01 e in the median, and by about 0.3 e at most, in perchlorates, where our DFT code's match a calculation with all the electrons."}, "notes": ["Sites are numbered by element in the order of the structure's list, and are given only where an element's atoms differ by 0.05 e or more.", "A Bader charge is not an oxidation state: in a salt it's usually smaller, and in an alloy it also counts how the atoms share the space.", "Our own script averages the atoms' charges, and gives any maximum of the density on a bond between two like atoms of a non-metal or metalloid to those atoms.", "Electrons between the atoms, as in an electride, count as an atom's unless the density has a maximum there."], "values": {"mean_charges_e": {"Sr": 1.37, "Cu": -0.25, "Zn": 0.11, "Ge": -0.52}, "charges_of_unlike_sites_e": {"Cu1": -0.15, "Cu2": -0.3, "Ge1": -0.31, "Ge2": -0.31, "Ge3": -0.74}, "mean_basin_volumes_Å3": {"Sr": 17.9, "Cu": 16.2, "Zn": 15.8, "Ge": 21.8}}, "structure": {"cell": {"a": 4.243, "c": 10.413}, "sites": [["Sr", "2g", 0, 0.5, 0.2501], ["Cu", "1a", 0, 0, 0], ["Cu", "2g", 0, 0.5, 0.6278], ["Zn", "1b", 0.5, 0.5, 0], ["Ge", "1c", 0.5, 0.5, 0.5], ["Ge", "1d", 0, 0, 0.5], ["Ge", "2g", 0, 0.5, 0.8657]], "relaxed_in": "r²SCAN", "starting_structure": "a calculated one from the Alexandria database"}, "ground_state": {"method": "r²SCAN", "program": "our DFT code", "energy_above_hull_meV_per_atom": 30, "magnetic_order": "none"}, "run_times": {"this_property": ["Our DFT code, r²SCAN single point with Bader charges (10 atoms, 486 k-points): 60 s on 4 vCPUs (AMD EPYC)."]}}